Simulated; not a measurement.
{"formula": "Cs2CoFeS4", "space_group": "Fddd", "property": "orbital make-up of the electronic states", "method": {"name": "r²SCAN+rVV10, with Löwdin's projections of the states", "program": "our DFT code", "known_error": "In our tests on 61 crystals, our DFT code and VASP agreed within 0.05 eV on a centre and 1 point on a share nine times in ten, but another choice of orbitals often changes a share by 10 to 60% of itself, and typically moves a centre by 0.1 eV, or by 0.3 for an early metal's d and 0.7 for a metal's p."}, "notes": ["Our DFT code projects the states on free atoms' orbitals, made orthogonal by Löwdin's method, and our own script averages over energy, so counts and shares are approximate.", "A shell's centre is the mean energy of the middle 80% of its filled states, over all its element's atoms, and its marks are the means around their 10% and 90% points. Its count includes its share of the bonds, so a formally empty shell has one too.", "Energies are from the Fermi level, and states are counted down to −12 eV, or −17 for Cs 5p and S 3p. A shell may have gaps between its marks, so its centre is a mean and needn't be a level. Weight in a distant band can pull a mark far out, and the centre too.", "Densities of states are of both spins, and are converged to about 5%, except beside narrow peaks and in dips. Those at the Fermi level are averaged over about 0.1 eV, so beside a steep edge they take in its tail.", "The empty d shell of Cs isn't projected on, though those of Ca, Sr and Ba are. So the other atoms' figures take in part of that weight, and can read up to about a fifth higher than they would beside one of those three.", "The rest of the states lies in shells that aren't named, such as most elements' outer s, or in no orbital, as between the atoms. Most metals' empty p shells aren't projected on, so their neighbours' counts and shares take in part of that weight.", "These states are calculated without spin–orbit coupling, which would split Cs 5p.", "The remaining notes are on the crystal's structure and ground state.", "Without a U, r²SCAN+rVV10 can turn an insulating sulfide or selenide with moments into a metal, as r²SCAN did GaV₄S₈ in our tests, though most such metals had no gap in HSE06 either.", "r²SCAN+rVV10 can give a metal moments that are too large, or that the real one lacks, and can choose the wrong order."], "caution": "The crystal's structure or ground state is in some doubt; see the notes after the results.", "structure": {"origin_choice": 2, "cell": {"a": 5.474, "b": 13.691, "c": 24.159}, "sites": [["Cs", "16g", 0.125, 0.125, 0.4483], ["Co", "8a", 0.125, 0.125, 0.125], ["Fe", "8b", 0.125, 0.125, 0.625], ["S", "32h", 0.1273, 0.2842, 0.9252]], "relaxed_in": "r²SCAN+rVV10", "starting_structure": "a calculated one from the Alexandria database"}, "values": {"filled_shells": {"Cs 5p": {"electrons_per_atom": 6.0, "centre_eV": -8.46, "lower_mark_eV": -8.7, "upper_mark_eV": -8.1}, "Co 3d": {"electrons_per_atom": 7.4, "centre_eV": -3.35, "lower_mark_eV": -4.9, "upper_mark_eV": -0.8}, "Fe 3d": {"electrons_per_atom": 6.2, "centre_eV": -3.99, "lower_mark_eV": -5.2, "upper_mark_eV": -1.5}, "S 3p": {"electrons_per_atom": 4.9, "centre_eV": -2.93, "lower_mark_eV": -4.9, "upper_mark_eV": -0.9}}, "states_at_the_fermi_level_per_eV_per_atom": 0.33, "mean_states_per_eV_per_atom_in_ranges_from_the_fermi_level": {"−1.5 to 0 eV": 0.58, "−0.3 to 0 eV": 0.2, "0 to 0.3 eV": 0.4, "0 to 1.5 eV": 0.65}, "shares_at_the_fermi_level_percent": {"Co 3d": 61, "S 3p": 33, "Fe 3d": 3, "the rest": 3}, "states_at_the_fermi_level_per_eV_per_atom_of_its_element": {"Co 3d": 1.59, "Fe 3d": 0.074, "S 3p": 0.22}}, "ground_state": {"method": "r²SCAN+rVV10", "program": "our DFT code", "energy_above_hull_meV_per_atom": 13, "magnetic_order": "ferrimagnetic", "kind_of_order_is_decided_in_this_method": false}, "notes_on_the_results": {"notes": ["Within 1.5 eV of the Fermi level the density of states, per eV and atom and averaged over about 0.1 eV, is highest (1.46) at +1.35 eV. Unaveraged, it is under 0.002, as in a gap or a very light band, from about +0.37 to +0.67 eV.", "The remaining notes are on the crystal's structure and ground state.", "The magnetic order is undecided, since the lowest states are too close to rank with confidence."]}, "run_times": {"this_property": ["Our DFT code, r²SCAN+rVV10 single point with density of states (16 atoms, 7×7×7 k-mesh, 13×13×13 k-mesh for the density of states, spin-polarised): 12 min on 16 vCPUs (Intel Xeon)."]}}